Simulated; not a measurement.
{"formula": "Bi2Ge3Se6", "space_group": "R3m", "property": "Seebeck coefficient against doping and temperature", "of": {"carriers": "holes"}, "method": {"name": "Boltzmann equation at a constant relaxation time, on HSE06's bands with spin–orbit coupling, as our own script fitted them to its levels and r²SCAN's", "program": "The DFT code and BoltzTraP2 26.3.1", "known_error": "In our tests on five undoped semimetals at 300 K, it had the wrong sign in two, and missed the measured coefficients by 8 to 79 μV/K, while it gave another, Fe₂VAl, a false gap of about 1 eV. In later tests with the DFT code on ScAs and WSi₂, whose bands overlap by over 1 eV, it had the right signs, and missed their small coefficients by up to 7 μV/K. Our only test on a doped crystal whose bands overlap by over 0.1 eV in r²SCAN was Cu₃SbSe₄, which is really a semiconductor, and there it missed measured coefficients by up to 370 μV/K. Our checks add no k-points between the lines that a note describes, so a value can occasionally be off by several times what they show, above all where many bands cross near an edge, as in a supercell."}, "notes": ["Each mass is that of one parabolic band with as many holes and the same conductivity or Seebeck coefficient. Those are of the holes alone, and count the undoped crystal's own among them.", "The values without an axis are for grains of all orientations side by side.", "While one sign of carrier conducts, the coefficient depends on how the relaxation time changes with energy, and not on its length. The second set of values has scattering in proportion to the density of states, which in doped crystals missed measurements by more, nearly always falling short, and sometimes had the wrong sign. Among undoped semimetals it had the measured sign in CoSi, NbP, NbAs, TaAs and ScAs, but on r²SCAN's bands not in Fe₂VAl.", "Doping only moves the Fermi level in the static crystal's bands, which is crude at 10²¹ per cm³. Phonon drag and polarons are left out, and whether the crystal can be so doped or so heated isn't calculated."], "caution": "Some of these results are doubtful; see the notes after them.", "structure": {"cell": {"a": 3.968, "c": 62.151}, "sites": [["Bi", "3a", 0, 0, 0], ["Bi", "3a", 0, 0, 0.2685], ["Ge", "3a", 0, 0, 0.4526], ["Ge", "3a", 0, 0, 0.5388], ["Ge", "3a", 0, 0, 0.7291], ["Se", "3a", 0, 0, 0.0832], ["Se", "3a", 0, 0, 0.1852], ["Se", "3a", 0, 0, 0.3606], ["Se", "3a", 0, 0, 0.6346], ["Se", "3a", 0, 0, 0.8063], ["Se", "3a", 0, 0, 0.9083]], "relaxed_in": "r²SCAN+rVV10", "starting_structure": "a calculated one from the Alexandria database"}, "values": {"net_doping_per_cm3": [1e+18, 1e+19, 1e+20, 1e+21], "seebeck_coefficient_microvolt_per_K": {"300 K": [-3, -3, -3, 6], "600 K": [-7, -7, -6, 7], "900 K": [-10, -10, -8, 11]}, "seebeck_coefficient_with_scattering_by_density_of_states_microvolt_per_K": {"300 K": [10, 11, 17, 4], "600 K": [25, 25, 28, 8], "900 K": [32, 32, 33, 9]}, "seebeck_coefficient_by_axis_microvolt_per_K": {"a": {"300 K": [-1, -1, 0, 2], "600 K": [-5, -5, -4, 4], "900 K": [-11, -10, -8, 8]}, "c": {"300 K": [-13, -14, -21, 27], "600 K": [-15, -15, -19, 31], "900 K": [-7, -7, -7, 32]}}, "conductivity_over_relaxation_time_1e18_per_ohm_m_s": {"300 K": [32, 32, 31, 32], "600 K": [32, 32, 31, 32], "900 K": [32, 32, 32, 33]}, "conductivity_over_relaxation_time_by_axis_1e18_per_ohm_m_s": {"a": {"300 K": [39, 39, 39, 42], "600 K": [40, 40, 40, 42], "900 K": [42, 42, 41, 42]}, "c": {"300 K": [16, 16, 15, 13], "600 K": [14, 14, 14, 13], "900 K": [14, 14, 13, 14]}}, "undoped_seebeck_coefficient_microvolt_per_K": {"300 K": -3, "600 K": -7, "900 K": -10}, "undoped_seebeck_coefficient_with_scattering_by_density_of_states_microvolt_per_K": {"300 K": 10, "600 K": 25, "900 K": 32}, "undoped_seebeck_coefficient_by_axis_microvolt_per_K": {"a": {"300 K": -1, "600 K": -5, "900 K": -11}, "c": {"300 K": -13, "600 K": -15, "900 K": -7}}, "undoped_conductivity_over_relaxation_time_1e18_per_ohm_m_s": {"300 K": 32, "600 K": 32, "900 K": 32}, "undoped_conductivity_over_relaxation_time_by_axis_1e18_per_ohm_m_s": {"a": {"300 K": 39, "600 K": 40, "900 K": 42}, "c": {"300 K": 16, "600 K": 14, "900 K": 14}}, "undoped_carriers_of_each_sign_per_cm3": {"300 K": 2.5e+20, "600 K": 3.1e+20, "900 K": 3.8e+20}, "fermi_level_below_the_valence_band_top_eV": {"300 K": [0.17, 0.17, 0.19, 0.4], "600 K": [0.18, 0.18, 0.2, 0.4], "900 K": [0.19, 0.19, 0.21, 0.4]}, "conductivity_mass_in_electron_masses": {"300 K": [0.41, 0.41, 0.44, 0.87], "600 K": [0.48, 0.48, 0.51, 0.9], "900 K": [0.57, 0.57, 0.6, 0.95]}, "seebeck_mass_in_electron_masses": {"300 K": [0.57, 0.57, 0.58, 0.21], "600 K": [0.52, 0.52, 0.51, 0.25], "900 K": [0.5, 0.5, 0.49, 0.35]}, "highest_power_factor_over_relaxation_time_1e10_W_per_m_K2_s": {"300 K": 0.13, "600 K": 0.18, "900 K": 0.41}, "doping_at_that_power_factor_per_cm3": {"300 K": 9e+20, "600 K": 1e+21, "900 K": 1e+21}, "seebeck_coefficient_at_that_power_factor_microvolt_per_K": {"300 K": 6, "600 K": 7, "900 K": 11}, "overlap_of_these_bands_eV": 0.3}, "ground_state": {"method": "r²SCAN+rVV10", "program": "dft", "energy_above_hull_meV_per_atom": 78, "magnetic_order": "none"}, "notes_on_the_results": {"notes": ["The bands are r²SCAN's, corrected by a fit to HSE06's own levels at 35 k-points. Near the edges the fit misses a point that is left out of it by about 2 meV, on average.", "The bands have an overlap of 0.30 eV. A narrow gap or an overlap can change much with the method, and these results with it.", "The sums count the calculated bands' states within 1.2 eV of the band edges, with BoltzTraP2's limit on the Fermi function's argument (fd._FD_XMAX) set to 60. For the second set, our script finds the mean squared velocity at each energy in bins of 0.005 meV, on up to eight randomly shifted k-meshes.", "BoltzTraP2 interpolated the bands from 2,916 k-points that symmetry leaves distinct, and misses further points near the edges by about 1 meV. The crystal's lattice planes lie up to 20.7 Å apart, so each k-point near a band edge was put on a line of 16 across the zone, at right angles to those planes. As a check, the sums were repeated with lines of half as many, and with a Fourier series that is smoother from one line to the next, and on a coarser mesh of the interpolated bands, each time with other random shifts. That changes the given tables of Seebeck coefficients and conductivities by 1% or less, with a coefficient's size taken as at least 86 μV/K and at most 500.", "If the real crystal has a gap, even HSE06 may leave it too narrow or closed, since the structure was relaxed without one, which can move the bonds that set it.", "The undoped crystal's own electrons and holes change the coefficient by 10 μV/K or more up to 10²⁰ per cm³ at 300 K, up to 10²⁰ at 600 K and up to 10²¹ at 900 K, and the second set's often at heavier doping and lower temperature too. Those values, of which some even have their sign reversed, hang on the overlap, and on giving electrons and holes the same relaxation time.", "The undoped values hang on the overlap, and the coefficient above all on the assumption that electrons and holes have the same relaxation time. At 300, 600 and 900 K the two sets disagree even in its sign, so the bands alone don't settle it.", "The highest power factor is sought among the dopings of 10¹⁷ to 10²¹ per cm³ that give the coefficient the carriers' own sign, and leave the Fermi level within 0.5 eV of the overlap. At 600 and 900 K it is still rising at one of those limits. At 300, 600 and 900 K its coefficient is under 100 μV/K in size, so the carriers' own conduction of heat would leave a poor thermoelectric."]}, "run_times": {"this_property": ["r²SCAN single point, 2 runs (11 atoms): 10 s (49 k-points) and 31 s (361 k-points) on 4 vCPUs (AMD EPYC).", "r²SCAN single point with band energies, 2 runs (11 atoms, 196 k-points): 16 s (bands at 104 k-points) and 31 s (bands at 269 k-points) on 16 vCPUs (AMD EPYC).", "r²SCAN single point with band energies (11 atoms, 196 k-points, bands at 19 k-points): 25 s on 4 vCPUs (AMD EPYC).", "r²SCAN+SOC single point with band energies, 12 runs (11 atoms, 256 k-points): from 29 s (bands at 5 k-points) to 1.7 min (bands at 85 k-points) on 16 vCPUs (AMD EPYC), summing to 13 min.", "Gaussian-process model of a hybrid's correction to the bands, 3 runs: 2 to 3 s each on 4 vCPUs (AMD EPYC), summing to 8 s.", "HSE06+SOC single point with band energies, 4 runs (11 atoms, 25 k-points, light settings): from 2.3 min (bands at 6 k-points) to 3.1 min (bands at 9 k-points) on 32 vCPUs (AMD EPYC), summing to 11 min.", "r²SCAN+SOC single point with band energies, 26 runs (11 atoms, 256 k-points): from 89 s (bands at 89 k-points) to 5.5 min (bands at 88 k-points) on 16 vCPUs (Intel Xeon), summing to 72 min.", "BoltzTraP2, band interpolation and Boltzmann transport, 4 runs (11 atoms, 12 bands): from 78 s (1,468 irreducible k-points) to 4.1 min (2,916 irreducible k-points) on 4 vCPUs, summing to 11 min.", "Together these used 29 vCPU-hours."]}}